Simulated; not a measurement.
{"formula": "SrCdGa4O8", "space_group": "Imm2", "property": "relaxed structure and formation energy", "method": {"name": "r²SCAN", "program": "dft", "known_error": "On oxides and halides in our tests, it missed measured formation enthalpies by 0.07 eV per atom and volumes by 1% on average. Its competing phases and elements may have used any of our builds. Put on one zero, their energies agreed within 0.13 meV per atom in nine of ten, but about one magnetic run in fifty ended in another state."}, "notes": ["A learned potential took the relaxation's first steps, and DFT finished it. No distortion of lower symmetry was looked for, except any that an order of spins or orbitals brings, so the crystal may be unstable against one.", "The hull is built from a list of measured and predicted phases of these elements, in the same method. Most of those were relaxed by a learned potential and then loosely by DFT, which in a few left the potential's cell as it was.", "A label such as O1 counts that element's sites, in the structure's order.", "Our list of phases has no other structure of this formula, so none was compared.", "The gap in r²SCAN is typically 20 to 30% too narrow, by our tests."], "values": {"formation_energy_eV_per_atom": -2.125, "energy_above_hull_meV_per_atom": 36, "cohesive_energy_eV_per_atom": 4.76, "band_gap_eV": 2.89, "gap_is_direct": false, "least_direct_gap_eV": 2.97, "density_g_per_cm3": 5.43, "volume_Å3_per_atom": 13.25, "magnetic_order": "none", "dimensions_of_bonding": 3, "is_polar": true, "nearest_neighbours_Å": {"Ga–O": 1.83, "Cd–O": 2.34, "Sr–O": 2.58}, "neighbours": {"Sr": "10 O at 2.58 to 3.30 Å", "Cd": "6 O (2 at 2.34 and 4 at 2.37 Å) [CdO₆ trigonal prism]", "Ga": "4 O (1 at 1.83, 1 at 1.84 and 2 at 1.85 Å) [GaO₄ tetrahedron, angles 98 to 115°]", "O1": "2 Ga at 1.83 Å (110° apart) and 2 Sr at 2.58 and 3.30 Å", "O2": "2 Ga at 1.84 Å (136° apart), 1 Cd at 2.34 Å and 1 Sr at 3.01 Å", "O3": "2 Ga at 1.85 Å (111° apart), 1 Cd at 2.37 Å and 1 Sr at 2.79 Å"}, "shortest_distances_of_other_pairs_Å": {"Ga–Ga": 3.01, "Cd–Ga": 3.32, "Sr–Ga": 3.49}, "lowest_mixture_of_other_formulas": [{"formula": "CdGa2O4", "space_group": "Fd-3m", "share_of_atoms": 0.5, "formation_energy_eV_per_atom": -1.862, "structure_is_from": "the Materials Project"}, {"formula": "SrGa2O4", "space_group": "P2_1/c", "share_of_atoms": 0.5, "formation_energy_eV_per_atom": -2.46, "structure_is_from": "the Materials Project"}], "energy_above_that_mixture_meV_per_atom": 36}, "structure": {"cell": {"a": 8.002, "b": 9.074, "c": 5.111}, "sites": [["Sr", "2a", 0, 0, 0], ["Cd", "2b", 0, 0.5, 0.4366], ["Ga", "8e", 0.2131, 0.3343, 0.9628], ["O", "4c", 0.18, 0, 0.5808], ["O", "4d", 0, 0.3269, 0.0965], ["O", "8e", 0.2093, 0.3407, 0.6018]], "relaxed_in": "r²SCAN", "before_relaxation": {"source": "a calculated one, made by putting other elements into a structure from the Materials Project or the Crystallography Open Database and relaxing it with the learned potential PET-OMat", "space_group": "Imm2", "cell": {"a": 8.128, "b": 9.193, "c": 5.186}, "sites": [["Sr", "2a", 0, 0, 0], ["Cd", "2b", 0, 0.5, 0.4433], ["Ga", "8e", 0.2128, 0.3348, 0.9712], ["O", "4c", 0.1799, 0, 0.5902], ["O", "4d", 0, 0.3271, 0.1039], ["O", "8e", 0.2114, 0.3409, 0.6106]]}}, "notes_on_the_results": {"notes": ["Through its 10 O, Sr shares edges with 2 Sr, 2 Cd and 8 Ga, and corners with 2 Cd and 4 Ga. Through its 6 O, Cd shares edges with 2 Sr, and corners with 2 Sr and 12 Ga. Through its 4 O, Ga shares edges with 2 Sr, and corners with 1 Sr, 3 Cd and 4 Ga (Ga–O–Ga 110 to 136°).", "The formation energy is relative to fcc Sr (ferromagnetic in r²SCAN, unlike the real metal; the moments lower that metal by about 8 meV per Sr atom), hcp Cd, α-Ga and O₂ molecules.", "No moments survive from a start with parallel spins.", "The band gap is indirect, from a point near k = (0, 0.47, 0) to Γ. The least direct gap lies at Γ. Here k is in the reciprocal axes of the conventional cell."]}, "run_times": {"relaxation_and_ground_state": ["The learned potential PET-MAD, first guess at the structure, which DFT may not use (14 atoms): 16 s on 4 vCPUs (Intel Xeon).", "r²SCAN single point, 2 runs (14 atoms): 13 s (45 k-points, spin-polarised) and 27 s (256 k-points) on 4 vCPUs (Intel Xeon 6975P-C).", "r²SCAN relaxation (14 atoms, 45 k-points, 4 steps): 16 s on 4 vCPUs (Intel Xeon 6975P-C).", "r²SCAN single point with band energies, 3 runs (14 atoms, 45 k-points): from 13 s (bands at 10 k-points) to 18 s (bands at 72 k-points) on 4 vCPUs, summing to 46 s.", "Together these used 7.9 vCPU-minutes."]}}